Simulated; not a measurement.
{"formula": "La3InO3", "space_group": "C2/m", "property": "optical response and colour of a metal", "method": {"name": "r²SCAN", "program": "dft", "known_error": "In our tests on 21 metals, its reflectance near 633 nm missed the measured one by 4 percentage points in the median, but by 19 to 28 in copper, TiN and AuAl₂, and in an earlier test by 38 in VN."}, "notes": ["The spectrum is that of independent particles, without local fields or spin–orbit coupling. The free electrons' damping isn't calculated, but taken as 0.1 eV. The transitions between bands are smeared by 0.1 eV, and their lifetimes, which would smooth peaks and dips, are left out.", "A reflectance is a flat surface's at normal incidence, and the colour is that of its mirror reflection in daylight. They and ε are means over polarisations. The film is free-standing and has that mean ε, and the sunlight is AM1.5G. The sphere is far smaller than the wavelength, and a value for a range is a mean over photon energy.", "The lowest plasmon is taken as the first energy at which ε₁ rises through zero with an ε₂ under 2, or under 5 if that zero is sharp. The strongest peak of energy loss can lie far higher. Over 8 eV ε₁ often grazes zero, so the plasmon can be many eV wide, and another zero could have counted. Its energy hasn't been tested against measurement."], "caution": "Some of these results are doubtful; see the notes after them.", "structure": {"cell": {"a": 14.903, "b": 4.02, "c": 12.625, "beta": 122.76}, "sites": [["La", "4i", 0.1257, 0, 0.3953], ["La", "4i", 0.1254, 0, 0.9328], ["La", "4i", 0.3467, 0, 0.3012], ["In", "4i", 0.4038, 0, 0.852], ["O", "4i", 0.0617, 0, 0.6829], ["O", "4i", 0.3068, 0, 0.0979], ["O", "4i", 0.3264, 0, 0.4843]], "relaxed_in": "r²SCAN", "starting_structure": "a guess, made by putting other elements into another crystal's structure, and relaxing or resizing it with learned potentials"}, "values": {"unscreened_plasma_energy_of_free_electrons_eV": 2.02, "least_unscreened_plasma_energy_over_polarisations_eV": 0.33, "polarisation_of_plasmon_and_onset": "in the direction in which the crystal conducts best", "lowest_plasmon_eV": 13.12, "interband_onset_eV": null, "reflectance_percent": {"450 nm": 32, "550 nm": 32, "633 nm": 40, "650 nm": 41}, "permittivity_at_633_nm": {"ε1": 0.95, "ε2": 9.3}, "interband_ε2": {"0.5 eV": 6.6, "0.75 eV": 2.9, "1 eV": 7.2, "1.25 eV": 4.0, "1.5 eV": 12, "2 eV": 8.7, "3 eV": 6.0, "5 eV": 2.8}, "colour_CIELAB": {"L*": 65, "a*": 6, "b*": 3, "C*": 7}, "sunlight_absorbed_by_an_opaque_piece_percent": 62, "daylight_through_a_10_nm_film_percent": 49, "width_of_hyperbolic_range_eV": 0.8, "absorption_of_a_small_sphere_in_water_um2_per_um3": {"400 to 700 nm": 23, "700 to 1350 nm": 8.4}, "mean_interband_ε2_from_800_to_2500_nm": 5.9}, "ground_state": {"method": "r²SCAN", "program": "dft", "energy_above_hull_meV_per_atom": 7, "magnetic_order": "none"}, "notes_on_the_results": {"notes": ["The free electrons' plasma energy is 2.02 eV (3.4 along b, 0.6 nearly perpendicular to the ab plane and 0.3 at 3° from a). The plasmon is given for light polarised in the direction in which the crystal conducts best. That polarisation's ε₁ first rises through zero at 1.27 eV, but with an ε₂ of 4.2 that is too damped to count as a plasmon. With such a loss a zero counts only if its width is under a fifth of its energy, and this one's width is 0.45 eV. The lowest zero that is sharp, or has little loss, is the plasmon at 13.12 eV.", "Up to 8 eV, the mean ε₂ of the transitions between bands has local peaks of 15 at 1.7 eV and 5.3 at 6.6 eV. For light polarised in the direction in which the crystal conducts best, the ε₂ of the transitions between bands is already over 1 at 0.3 eV, the lowest energy that is looked at, so no onset is given. A clear window, in which it stays under 1 just above the plasmon, is looked for only where the plasmon lies under 5 eV.", "At 633 nm, by axis, ε is −6.0 + 13i at 49° from c, 3.1 + 5.3i along b and 5.8 + 9.8i at 16° from a. Depending on the polarisation, the reflectance runs from 25 to 58%, a contrast of 33 points.", "Between 0.5 and 5 eV, a small sphere of it in water absorbs with its most prominent peak at 3.31 eV, where its cross-section for each volume is 45 μm² per μm³ and ε is −0.50 + 3.8i for the polarisation that absorbs most. The sphere's plasmon needs ε₁ near −3.5 and a small ε₂.", "From 0.3 eV, the lowest energy that is looked at, to 1.10 eV the crystal is hyperbolic: ε₁ is negative for one polarisation and positive for another, and in both larger in size than ε₂. The loss matters least at 0.72 eV, where ε is −21 + 8.4i along b and 13 + 1.5i at 16° from a. Its upper end is set by the negative ε₁, and just beyond it ε is −4.1 + 4.2i along b.", "Its free electrons move almost only along one direction. Such a metal often opens a gap by a Peierls distortion, which needs a larger cell or less symmetry than the relaxation allows. r²SCAN misplaces the f levels of La, so the transitions from or to them are unreliable."]}, "run_times": {"this_property": ["r²SCAN single point with independent-particle optics (14 atoms, 225 k-points, 162 empty bands): 2.7 h on 16 vCPUs (AMD EPYC)."]}}